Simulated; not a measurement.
{"formula": "BaAg2RuBr8", "space_group": "P-1", "property": "Mössbauer parameters", "of": {"nucleus": "99Ru"}, "method": {"name": "r²SCAN+rVV10", "program": "dft", "known_error": "In our tests its isomer shifts missed 11 measured ones by 0.06 mm/s on average, of a range of 1.9."}, "notes": ["The parameters are for atoms at rest. Velocities are for the γ ray of 89.4 keV. The coupling is eQVzz, for the excited level's tabulated quadrupole moment Q of +231 mb (Stone, IAEA, INDC(NDS)-0833, 2021).", "The hyperfine field rests on the calculated magnetic order, leaves out its orbital and dipolar parts, which can be as large, and isn't given as a value. In our tests on two oxides, with parallel spins, it was 0.9 and 2.9 times the measured one.", "The isomer shift is against Ru metal, from the density at the nucleus by a straight line that is fitted to the measured shifts of 11 sites. Four of those are complex ions, which we calculated in salts of our own choice. We haven't compared this nucleus's calculated couplings with measured ones.", "The gradients are those of the magnetic state, whose order, uneven filling of the orbitals or slight distortion can give a site a gradient or an asymmetry that the structure's symmetry forbids.", "The gradient at Ru depends on how its open d shell is filled, which spin–orbit coupling, left out here, can change. In our tests on four salts of Fe with nearly degenerate d orbitals, the splittings were mostly 1.6 to 3 times too large.", "The remaining notes are on the crystal's structure and ground state.", "Without a U, the gap in r²SCAN+rVV10 of a compound with moments on an open d shell can be several times too narrow.", "r²SCAN+rVV10 can choose the wrong magnetic order, or give one to a crystal that really has none."], "caution": "The crystal's structure or ground state is in some doubt; see the notes after the results.", "structure": {"cell": {"a": 6.189, "b": 6.655, "c": 8.868, "alpha": 90.14, "beta": 90.72, "gamma": 110.45}, "sites": [["Ag", "2i", 0.0106, 0.5099, 0.234], ["Ba", "1a", 0, 0, 0], ["Ru", "1b", 0, 0, 0.5], ["Br", "2i", 0.2264, 0.7637, 0.4972], ["Br", "2i", 0.2588, 0.2351, 0.306], ["Br", "2i", 0.2637, 0.2313, 0.6994], ["Br", "2i", 0.3031, 0.6928, 0.9937]], "relaxed_in": "r²SCAN+rVV10", "starting_structure": "a calculated one from the Alexandria database"}, "values": {"sites": {"Ru": {"isomer_shift_mm_per_s": -0.52, "quadrupole_coupling_mm_per_s": 1.15, "Vzz_1e21_V_per_m2": 14.8, "asymmetry": 0.39, "Vzz_axis": "at 33° to its shortest bond (to Br)", "contact_hyperfine_field_T": null}}}, "ground_state": {"method": "r²SCAN+rVV10", "program": "dft", "energy_above_hull_meV_per_atom": 43, "magnetic_order": "antiferromagnetic"}, "notes_on_the_results": {"notes": ["At Ru the calculation gives a contact hyperfine field of size 25.9 T.", "By Löwdin's projections, Ru's d orbitals hold 6.78 electrons, and dxy + dx²−y² − (dxz + dyz)/2 − dz² is +0.49, with z along the axis of Vzz. These counts move charge from anions to cations, so they compare only between sites with like neighbours, and to about 0.03 electron. A positive imbalance makes Vzz more positive, but uneven p orbitals, which aren't counted, often outweigh it.", "The remaining notes are on the crystal's structure and ground state.", "The ground state leaves out spin–orbit coupling, which is strong on Ru, and can change or remove the moments, and with them the order and any gap."]}, "run_times": {"this_property": ["r²SCAN+rVV10 single point with electric field gradients (24 atoms, 60 k-points, spin-polarised): 3.1 min on 16 vCPUs (Intel Xeon).", "r²SCAN+rVV10 single point (24 atoms, 60 k-points, spin-polarised): 2.9 min on 16 vCPUs (Intel Xeon).", "Together these used 97 vCPU-minutes."]}}